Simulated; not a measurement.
{"formula": "TiGe2O6", "space_group": "C2/c", "property": "point defect", "of": {"defect": "interstitial O"}, "method": {"name": "r²SCAN supercell at one k-point, searched from several starting structures in PBEsol, corrected for its size, and set against HSE06's band edges", "program": "VASP 6.6.1, with our DFT code for the band edges and the permittivity, and pydefect 0.10.1 for the correction", "known_error": "This sort of defect wasn't checked systematically, but donors' levels deeper than 0.1 eV were 0.4 eV from measured ones on average, and anion vacancies' 0.6 eV; formation energies were 0.5 eV off for Schottky and Frenkel pairs, nearly all in halides, and a like calculation of neutral oxygen vacancies was 0.8 eV off."}, "notes": ["Charges from +2 to −2 were calculated, in a supercell of 72 atoms whose images lie 10.0 Å apart. There, at one mean-value k-point, away from Γ, VASP relaxed 15 defect structures with PBEsol, and then, with r²SCAN, the best at each charge that the defect held. A relaxation stops, often at its first step in the second functional, once it is predicted to gain under 4 meV more in the first or 8 meV in the second, and that gain is counted. One that runs out of steps may have up to 50 meV left. The size correction (after Kumagai and Oba) uses a static permittivity of 9.3 to 13.0 by axis.", "Each charge's spin was chosen at a k-point that splits degenerate levels, and in PBEsol unless another came close there, so a higher one may be the true one. Only its likeliest places were calculated, so a lower one may have been missed. Only the nearest neighbours are listed, so longer bonds may be left out.", "The remaining notes are on the crystal's structure and ground state.", "In a wide-gap oxide of Ti, V, Nb, Ta, Mo or W, the gap in r²SCAN is typically 0 to 15% below the measured edge of absorption, by our tests."], "caution": "Some of these results are doubtful; see the notes after them.", "structure": {"cell": {"a": 9.968, "b": 8.89, "c": 5.554, "beta": 109.84}, "sites": [["Ti", "4e", 0, 0.1019, 0.25], ["Ge", "8f", 0.2049, 0.4139, 0.2571], ["O", "8f", 0.1075, 0.0681, 0.6252], ["O", "8f", 0.1346, 0.4768, 0.9442], ["O", "8f", 0.1418, 0.23, 0.2448]], "relaxed_in": "r²SCAN", "starting_structure": "a calculated one from the Alexandria database"}, "values": {"stable_charges": null, "transition_levels": null, "formation_energy_with_fermi_level_at_valence_band_top_eV": null, "formation_energy_with_fermi_level_in_mid_gap_eV": null}, "ground_state": {"method": "r²SCAN", "program": "our DFT code", "energy_above_hull_meV_per_atom": 51, "magnetic_order": "none"}, "notes_on_the_results": {"notes": ["The band edges are HSE06's, by our DFT code, 5.1 eV apart. Aligned by the mean electrostatic potential, HSE06's valence-band top lies 0.80 eV below r²SCAN's, and its conduction-band bottom 0.53 eV above r²SCAN's, whose gap is 3.80 eV with the supercell's settings. Unless it is said below, a deep level stays put while those edges move, so its depth changes by that edge's shift.", "The defect's levels aren't settled, since at a charge of +2 and +1 the whole cell rearranged. Started from the same rearrangement, the perfect supercell gains nothing that matters in PBEsol, so the rearrangement is the defect's own, and reaches too far for this cell.", "The study goes on without counting those runs of the defect, so none of the numbers below is settled. That leaves no calculated state at a charge of +2 and +1, though one there may be stable. It may lie far lower, so any formation energy below may be far too high, and any charge beyond those that were calculated is a guess. As the Fermi level rises through the gap, the defect's charge goes from 0 to −2. (0/−2) lies 2.69 eV above the valence-band top and 2.44 eV below the conduction-band bottom. It takes more than one electron at once, but there the charge −1 lies 0.08 eV higher, so near that a negative U isn't shown.", "At a charge of −2, it has 3 Ge at 1.92 to 2.17 Å, and 4 O atoms have moved 0.6 to 0.7 Å off their sites. At a charge of 0, it has 1 O at 1.46 Å, and one Ge atom has moved 0.8 Å away from it.", "Formation energy, not settled: 2.98 eV with the Fermi level in mid-gap (2.98 eV at the valence-band top and −1.90 eV at the conduction-band bottom), under the conditions of growth that favour the defect most, with a chemical potential, counted from the element at 0 K, of −1.10 eV for O, in equilibrium with O₂ gas at 1000 K and 1 bar. Under the conditions that favour it least, it costs 1.63 eV more. Where the energy is below zero, the defect would form until it had moved the Fermi level. These energies put the crystal 51 meV per atom above its competing phases of other formulas, so it is taken as level with them, which narrows the chemical potentials' range or fixes them.", "At a charge of −2 the defect can capture a hole from the valence-band top, which frees 2.61 eV. Its luminescence isn't settled, since its levels aren't, so these numbers are only for information. The atoms then move, by 6.1 amu^½ Å in mass-weighted distance, and give 1.22 eV to phonons, so the emission peaks at 1.39 eV. Of that relaxation, 0.25 eV is the correction for the cell's size, mostly for the ions' polarisation beyond it. The motion and its forces are only those within the cell. By the forces that set off that motion, the phonons' mean energy is 36 meV, and so the Huang–Rhys factor is 34. That makes the band 0.49 eV wide at half its height in the cold, and 0.64 eV at 300 K. The two states' parabolas cross 0.39 eV up, which is the classical barrier to capture without light. Any error in HSE06's gap passes into these energies. This capture is at the level (−1/−2), 2.61 eV above the valence-band top and 2.52 eV below the conduction-band bottom. That isn't among the levels above, since the state at a charge of −1 misses being stable by 0.08 eV where it comes nearest. In that state, with one unpaired electron and 77% of the atoms' spin on one O, it has 1 Ge at 1.87 Å and 1 O at 2.25 Å, and one O atom has moved 0.7 Å away from it.", "At a charge of +2 and +1 at least one starting structure didn't settle, or rearranged the whole cell, and is left out.", "These further numbers aren't settled. States at a charge of +2 and +1 aren't counted, since the whole cell rearranged. If they are counted, then by r²SCAN's own states, at +2, +1, 0, −1 and −2, (+2/+1) lies 0.79 eV above the valence-band top, and (+1/0) lies 2.14 eV above the valence-band top."]}, "run_times": {"this_property": ["Our DFT code, r²SCAN single point (18 atoms, 36 k-points): 8 s on 4 vCPUs (AMD EPYC).", "Our DFT code, HSE06 single point with band energies (18 atoms, 30 k-points, bands at 3 k-points): 69 s on 16 vCPUs (AMD EPYC).", "Our DFT code, r²SCAN single point with band energies (18 atoms, 90 k-points, bands at 4 k-points): 14 s on 4 vCPUs (AMD EPYC).", "Our DFT code, r²SCAN DFPT Γ-point phonons, permittivity and Born charges with their ground state (18 atoms, 36 k-points, further k-points of its own for the field's response): 34 s on 16 vCPUs (AMD EPYC).", "pydefect, finite-size charge corrections, 16 runs: 2 to 3 s each on 4 vCPUs (AMD EPYC), summing to 33 s.", "Its runs, timed or not, include those on the perfect crystal, and any on an element, but not those behind its hull of competing phases."]}}